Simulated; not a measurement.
{"title": "The residual resistivity of HfSi2 (C49) with Hf on sites of Si, 5.9 for each 100 of all its sites, which is 9% of its Si sites", "composition, at.%": {"Hf": 39.2, "Si": 60.8}, "the perfect crystal": "HfSi2 (C49), Cmcm (63)", "series": ["The residual resistivity of HfSi2 (C49) with Hf on sites of Si", "The residual resistivity of HfSi2 (C49) with defects, about 6 for each 100 of all the crystal's sites", "The residual resistivity of silicides with the other element on sites of Si, about 6 for each 100 of all the crystal's sites"], "method": "The Kubo–Greenwood formula, summed by our own script on the levels and velocities of plane-wave PAW DFT in VASP 6.6.1, in r²SCAN, PBEsol and LDA, all on structures that PBEsol relaxed at 400 eV on 2×2×2 k-points. Each method has one self-consistent run on each cell, on 8 other inequivalent k-points, at 400 eV, with a Gaussian smearing of 0.1 eV and the PBE PAW datasets Si and Hf_pv. The runs have no spin, and no moments were tried. A periodic cell conducts perfectly by itself, so each one's conductivity, as a mean over directions, was summed with an added scattering rate η of 0.1 to 0.5 eV (a Lorentzian's half width), and fitted to 1/(ρ + aη) + cη. The result is the cells' mean ρ, and the extrapolation is our own. The atoms are at rest, so it leaves out phonons, as well as grain boundaries, surfaces, spin–orbit coupling and localisation beyond the cell.", "structures found by": "Three supercells of different shapes each had 68 Hf and 136 Si sites. In each, 12 random Si atoms were replaced by Hf. Each cell was shaken and relaxed on the learned potential PET-MAD, and PBEsol then relaxed its atoms and its cell. The disorder is frozen in, and wasn't annealed. We didn't calculate whether the crystal would hold so much, or would hold it in this form, so a real film may instead have other defects, clusters or a second phase.", "our tests": "We compared about 680 of our results with about 3 defects for each 100 sites, in PBEsol, with the dilute limit by another method and program, which they needn't match exactly. In hosts with ample carriers, about 530 defects with no spin gave a median of 0.99 times that limit, with four fifths between 0.78 and 1.22 times, and all between 0.3 and 2.5. Another 70 weak scatterers, whose limit is under 5 µΩ·cm, gave 0.8 to 2.3 times, and 34 that were run with spin 0.2 to 1.9. In semimetals and other hosts with few carriers, 46 gave 0.1 to 3.3 times. That leaves out the cases that we call unresolved and ten whose guests lay in another place, and no larger amount was compared. The functionals share these errors, so their spread is no bound on them.", "lab check": "This method narrowly passed its lab check on crystals. r²SCAN (or PBEsol, for three with moments) was off by a factor of 1.32 on average, where our limit for passing is 1.35, against the measured residual resistivities of 21 crystals with 2 to 26% of vacancies or solutes. It gave 0.6 to 1.3 times the measured value, but 3.5 times for one nitride whose perfect crystal is unstable. It put in the right order all ten pairs that differ only in amount, and whose measured values differ by over 20%. None had interstitials or exchanged atoms, and none was of NiAl, TiN, Ru, Mo, Rh or Ir.", "doubts": ["Some of these results are doubtful; see the notes after them."], "results": {"r²SCAN": {"the residual resistivity, in µΩ·cm": 179, "the same from each cell alone, µΩ·cm": [179, 182, 175], "the same from η of 0.2 to 0.6 eV, µΩ·cm": 181, "the same for the perfect crystal, which should give zero, µΩ·cm": 4.5, "states at the Fermi level, per eV and atom": 0.29, "the perfect crystal's states there": 0.21}, "PBEsol": {"the residual resistivity, in µΩ·cm": 170, "the same from each cell alone, µΩ·cm": [171, 172, 168], "the same from η of 0.2 to 0.6 eV, µΩ·cm": 173, "the same for the perfect crystal, which should give zero, µΩ·cm": 5.2, "states at the Fermi level, per eV and atom": 0.32, "the perfect crystal's states there": 0.23}, "LDA": {"the residual resistivity, in µΩ·cm": 171, "the same from each cell alone, µΩ·cm": [172, 172, 169], "the same from η of 0.2 to 0.6 eV, µΩ·cm": 174, "the same for the perfect crystal, which should give zero, µΩ·cm": 5.3, "states at the Fermi level, per eV and atom": 0.32, "the perfect crystal's states there": 0.23}}, "the methods' range, as % of their mean": 5, "the resistivity over the number of defects for each 100 of all the sites, µΩ·cm": {"r²SCAN": 30, "PBEsol": 29, "LDA": 29}, "each element's rough share of the states at the Fermi level within the atoms' spheres, in r²SCAN, %": {"Hf": 77, "Si": 23}, "the relaxed cells, in PBEsol": {"density, g/cm³": 8.79, "the perfect crystal's density, g/cm³": 8.17, "swelling over the perfect crystal with as many sites, % by volume (unsure by 0.5 points or more)": 3.6, "the largest principal strain of any cell against the perfect crystal, at equal volumes, % (unsure by up to 2 points)": 3.4, "rms move of the atoms from their sites, Å": 0.27, "shortest and typical distance from an atom of the first element to the nearest of the second, Å": {"Hf–Hf": [2.71, 2.91], "Hf–Si": [2.5, 2.66], "Si–Si": [2.32, 2.48]}}, "the first cell": {"vectors, Å": [[-0.029, -14.141, 0.046], [3.81, 0.053, -14.66], [15.234, 0.017, 3.663]], "atoms, Å": [["Si", 5.68, -10.51, -11.73], ["Si", 5.74, -3.45, -13.75], ["Si", 5.62, -13.14, -13.62], ["Si", 5.77, -0.65, -11.91], ["Si", 3.66, -3.43, -4.6], ["Si", 3.94, -10.6, -6.41], ["Si", 3.81, -6.22, -6.44], ["Si", 3.84, -7.87, -4.67], ["Si", 3.73, -3.52, -0.9], ["Si", 3.69, -10.66, -2.79], ["Si", 3.79, -6.28, -2.79], ["Si", 3.8, -7.84, -0.94], ["Si", 7.62, -3.46, -11.91], ["Si", 7.61, -10.53, -13.64], ["Si", 3.82, -6.27, 0.9], ["Si", 7.71, -7.78, -11.87], ["Si", 5.94, -10.62, -8.23], ["Si", 5.76, -3.46, -10.12], ["Si", 5.74, -13.21, -10.03], ["Si", 5.79, -0.72, -8.27], ["Si", 5.77, -10.67, -4.67], ["Si", 5.64, -3.41, -6.47], ["Si", 5.75, -13.5, -6.23], ["Si", 5.72, -10.69, -0.76], ["Si", 5.59, -3.42, -2.66], ["Si", 5.61, -0.5, -1.02], ["Si", 9.56, -10.57, -11.87], ["Si", 5.63, -3.5, 0.92], ["Si", 5.64, -13.27, 0.99], ["Si", 9.45, -0.66, -11.87], ["Si", 7.54, -3.47, -8.31], ["Si", 7.71, -10.54, -10.04], ["Si", 7.63, -6.21, -10.06], ["Si", 7.66, -7.84, -8.2], ["Si", 7.5, -3.41, -4.51], ["Si", 7.65, -10.59, -6.36], ["Si", 7.51, -6.28, -6.4], ["Si", 7.52, -7.87, -4.54], ["Si", 7.43, -3.47, -0.91], ["Si", 7.69, -10.7, -2.67], ["Si", 7.48, -6.31, -2.69], ["Si", 7.54, -7.85, -0.86], ["Si", 11.27, -3.43, -11.89], ["Si", 7.64, -10.61, 0.96], ["Si", 7.59, -6.17, 0.93], ["Si", 11.36, -7.76, -11.95], ["Si", 9.53, -10.56, -8.21], ["Si", 9.46, -3.46, -10.05], ["Si", 9.5, -13.22, -10.02], ["Si", 9.47, -0.71, -8.26], ["Si", 9.49, -10.62, -4.49], ["Si", 9.08, -3.52, -6.49], ["Si", 9.55, -13.29, -6.4], ["Si", 9.54, -0.84, -4.65], ["Si", 9.49, -10.65, -0.85], ["Si", 9.45, -3.43, -2.91], ["Si", 9.52, -13.63, -2.6], ["Si", 13.29, -10.56, -11.88], ["Si", 9.54, -3.61, 0.96], ["Si", 9.56, -13.79, 1.06], ["Si", 11.25, -3.44, -8.18], ["Si", 11.43, -10.56, -10.05], ["Si", 11.31, -6.17, -10.1], ["Si", 11.31, -7.74, -8.21], ["Si", 11.3, -10.59, -6.34], ["Si", 11.23, -6.24, -6.23], ["Si", 11.27, -7.64, -4.3], ["Si", 11.63, -3.49, -0.91], ["Si", 11.35, -10.63, -2.68], ["Si", 11.4, -5.44, -2.96], ["Si", 11.28, -7.62, -1.06], ["Si", 11.7, -3.51, 2.77], ["Si", 11.34, -10.6, 0.93], ["Si", 11.46, -5.99, 0.89], ["Si", 11.32, -7.65, 2.73], ["Si", 13.17, -10.53, -8.05], ["Si", 13.31, -3.4, -9.8], ["Si", 13.34, -13.56, -10.15], ["Si", 13.4, -0.82, -8.29], ["Si", 13.07, -10.66, -4.53], ["Si", 13.4, -3.27, -6.32], ["Si", 13.3, -13.29, -6.4], ["Si", 13.29, -0.96, -4.6], ["Si", 13.17, -10.62, -0.9], ["Si", 13.23, -13.48, -2.62], ["Si", 13.48, -1.31, -1.03], ["Si", 13.13, -10.49, 2.73], ["Si", 13.36, -13.34, 0.94], ["Si", 13.46, -0.66, 2.82], ["Si", 15.14, -10.48, -10.17], ["Si", 15.14, -6.32, -9.72], ["Si", 15.46, -3.48, -4.79], ["Si", 15.27, -6.33, -6.82], ["Si", 15.27, -7.73, -4.78], ["Si", 15.41, -3.38, -1.18], ["Si", 15.04, -10.6, -2.73], ["Si", 15.29, -6.23, -2.85], ["Si", 15.25, -7.85, -1.01], ["Si", 15.26, -3.45, 2.97], ["Si", 15.16, -10.5, 0.71], ["Si", 15.12, -6.49, 1.01], ["Si", 17.21, -10.37, -7.98], ["Si", 17.22, -3.43, -9.92], ["Si", 17.15, -13.11, -9.97], ["Si", 17.21, -0.42, -8.05], ["Si", 17.1, -11.16, -4.0], ["Si", 17.41, -3.37, -6.48], ["Si", 17.09, -12.47, -6.22], ["Si", 17.2, -0.48, -4.86], ["Si", 1.87, -10.65, -4.66], ["Si", 2.0, -3.53, -6.53], ["Si", 1.84, -13.32, -6.45], ["Si", 1.93, -0.75, -4.6], ["Si", 2.0, -10.52, -0.88], ["Si", 1.82, -3.51, -2.73], ["Si", 1.81, -13.29, -2.69], ["Si", 1.81, -0.68, -0.79], ["Si", 3.97, -3.44, -11.93], ["Si", 3.81, -10.43, -13.51], ["Si", 3.96, -6.53, -13.88], ["Si", 3.99, -7.86, -11.89], ["Si", 3.87, -3.49, -8.31], ["Si", 3.99, -6.12, -10.09], ["Si", 3.88, -7.74, -8.3], ["Hf", 5.79, -5.54, -11.94], ["Hf", 5.92, -8.45, -13.61], ["Hf", 3.65, -12.72, -4.68], ["Hf", 3.64, -1.36, -6.64], ["Hf", 3.61, -12.65, -0.74], ["Hf", 3.57, -1.38, -2.55], ["Hf", 7.62, -12.59, -11.84], ["Hf", 7.61, -1.34, -13.74], ["Hf", 5.74, -5.53, -8.23], ["Hf", 5.89, -8.42, -10.03], ["Hf", 5.65, -5.5, -4.58], ["Hf", 5.73, -8.53, -6.43], ["Hf", 5.53, -1.39, -4.55], ["Hf", 5.64, -5.58, -0.91], ["Hf", 5.67, -8.64, -2.74], ["Hf", 5.68, -12.58, -2.72], ["Hf", 9.48, -5.52, -11.91], ["Hf", 5.69, -8.55, 0.92], ["Hf", 7.64, -12.65, -8.19], ["Hf", 7.62, -1.39, -10.09], ["Hf", 7.77, -12.72, -4.61], ["Hf", 7.65, -1.35, -6.51], ["Hf", 7.77, -12.79, -0.71], ["Hf", 7.54, -1.34, -2.7], ["Hf", 11.43, -12.68, -11.87], ["Hf", 7.28, -1.39, 0.94], ["Hf", 9.43, -5.56, -8.21], ["Hf", 9.54, -8.47, -10.05], ["Hf", 9.18, -5.62, -4.52], ["Hf", 9.48, -8.49, -6.31], ["Hf", 9.4, -5.5, -0.94], ["Hf", 9.36, -8.56, -2.68], ["Hf", 9.52, -1.69, -0.78], ["Hf", 13.3, -5.44, -11.82], ["Hf", 9.48, -8.48, 0.91], ["Hf", 13.38, -1.65, -11.88], ["Hf", 11.43, -12.62, -8.24], ["Hf", 11.25, -1.37, -9.98], ["Hf", 11.36, -12.74, -4.49], ["Hf", 11.43, -1.23, -6.55], ["Hf", 11.21, -3.7, -5.12], ["Hf", 11.36, -12.77, -0.82], ["Hf", 11.42, -1.44, -2.83], ["Hf", 15.22, -12.64, -11.86], ["Hf", 11.8, -1.47, 0.97], ["Hf", 12.97, -5.56, -8.15], ["Hf", 13.14, -8.38, -10.19], ["Hf", 13.55, -5.68, -4.78], ["Hf", 12.95, -8.4, -6.19], ["Hf", 13.33, -5.83, -1.11], ["Hf", 13.31, -8.53, -2.79], ["Hf", 13.37, -3.5, -3.01], ["Hf", 13.31, -5.72, 2.99], ["Hf", 13.07, -8.45, 0.74], ["Hf", 13.78, -3.84, 0.81], ["Hf", 15.18, -12.46, -8.19], ["Hf", 15.51, -1.32, -9.9], ["Hf", 15.3, -3.87, -7.92], ["Hf", 15.06, -8.69, -8.14], ["Hf", 14.97, -12.81, -4.46], ["Hf", 15.26, -1.26, -6.45], ["Hf", 15.43, -10.25, -5.72], ["Hf", 15.16, -12.66, -0.9], ["Hf", 15.46, -1.34, -2.93], ["Hf", 15.18, -12.44, 2.81], ["Hf", 15.33, -1.32, 0.96], ["Hf", 15.23, -8.72, 2.69], ["Hf", 17.52, -5.61, -8.33], ["Hf", 17.04, -8.4, -10.05], ["Hf", 17.22, -5.56, -4.69], ["Hf", 17.31, -8.07, -6.51], ["Hf", 1.9, -5.6, -4.62], ["Hf", 1.92, -8.62, -6.58], ["Hf", 1.91, -5.63, -0.96], ["Hf", 2.04, -8.52, -2.95], ["Hf", 3.81, -12.5, -11.78], ["Hf", 3.83, -1.29, -13.62], ["Hf", 4.01, -12.78, -8.11], ["Hf", 3.98, -1.38, -10.1], ["Hf", 3.6, -10.26, -9.35]]}, "notes_on_the_results": {"doubts": ["In the relaxation up to 13 of a cell's atoms on sites moved by over 0.6 Å, so many of its defects may have changed their form, and the name says only how they began.", "A cell changed its shape by 3%, which a film's surroundings might not allow."]}, "run_times": ["relaxations with the learned potential PET-MAD, and not DFT, 4 runs (204 atoms): 19 to 101 s each on 4 vCPUs (AMD EPYC, Intel Xeon).", "PBEsol relaxation, in VASP, 5 runs (204 atoms): 1,404 to 5,031 s each on 32 vCPUs (AMD EPYC, Intel Xeon).", "r²SCAN single point with optical matrix elements, in VASP, 6 runs (204 atoms): 1,703 to 3,627 s each on 32 vCPUs (AMD EPYC, Intel Xeon).", "PBEsol single point with optical matrix elements, in VASP, 6 runs (204 atoms): 1,304 to 2,907 s each on 32 vCPUs (AMD EPYC, Intel Xeon).", "LDA single point with optical matrix elements, in VASP, 6 runs (204 atoms): 1,436 to 2,705 s each on 32 vCPUs (AMD EPYC, Intel Xeon)."]}